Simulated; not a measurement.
{"formula": "TiSnO4", "space_group": "Cmmm", "property": "Seebeck coefficient against doping and temperature", "of": {"carriers": "holes"}, "method": {"name": "Boltzmann equation at a constant relaxation time, on HSE06's bands with spin–orbit coupling, as our own script fitted them to its levels and r²SCAN's", "program": "Our DFT code and BoltzTraP2 26.3.1"}, "notes": ["BoltzTraP2 interpolated the bands from 157 k-points that symmetry leaves distinct, and misses further points near the edges by about 1 meV.", "Each mass is that of one parabolic band with as many holes and the same conductivity or Seebeck coefficient.", "The values without an axis are for grains of all orientations side by side.", "While one sign of carrier conducts, the coefficient depends on how the relaxation time changes with energy, and not on its length. The second set of values has scattering in proportion to the density of states, which in doped crystals missed measurements by more, nearly always falling short, and sometimes had the wrong sign.", "Doping only moves the Fermi level in the static crystal's bands, which is crude at 10²¹ per cm³. Phonon drag and polarons are left out, and whether the crystal can be so doped or so heated isn't calculated.", "The remaining notes are on the crystal's structure and ground state.", "The gap in r²SCAN is typically 20 to 30% too narrow, by our tests."], "caution": "Some of these results are doubtful; see the notes after them.", "structure": {"cell": {"a": 6.619, "b": 6.643, "c": 3.071}, "sites": [["Ti", "2a", 0, 0, 0], ["Sn", "2c", 0.5, 0, 0.5], ["O", "4g", 0.2969, 0, 0], ["O", "4j", 0, 0.1871, 0.5]], "relaxed_in": "r²SCAN", "starting_structure": "a calculated one from the Materials Project"}, "values": {"net_doping_per_cm3": [1e+18, 1e+19, 1e+20, 1e+21], "seebeck_coefficient_microvolt_per_K": {"300 K": [556, 359, 174, 51], "600 K": [650, 452, 259, 101], "900 K": [709, 512, 316, 145]}, "seebeck_coefficient_with_scattering_by_density_of_states_microvolt_per_K": {"300 K": [502, 306, 129, 22], "600 K": [593, 395, 204, 52], "900 K": [645, 447, 252, 80]}, "seebeck_coefficient_by_axis_microvolt_per_K": {"a": {"300 K": [557, 360, 175, 53], "600 K": [652, 454, 261, 101], "900 K": [710, 512, 316, 143]}, "b": {"300 K": [554, 357, 171, 47], "600 K": [645, 447, 254, 92], "900 K": [700, 502, 306, 132]}, "c": {"300 K": [556, 359, 175, 55], "600 K": [654, 456, 263, 110], "900 K": [720, 523, 328, 161]}}, "conductivity_over_relaxation_time_1e18_per_ohm_m_s": {"300 K": [0.017, 0.17, 1.6, 14], "600 K": [0.016, 0.16, 1.5, 14], "900 K": [0.014, 0.14, 1.4, 13]}, "conductivity_over_relaxation_time_by_axis_1e18_per_ohm_m_s": {"a": {"300 K": [0.018, 0.18, 1.8, 16], "600 K": [0.017, 0.17, 1.7, 16], "900 K": [0.016, 0.16, 1.6, 15]}, "b": {"300 K": [0.019, 0.18, 1.8, 15], "600 K": [0.017, 0.17, 1.6, 14], "900 K": [0.015, 0.15, 1.5, 13]}, "c": {"300 K": [0.014, 0.14, 1.3, 12], "600 K": [0.013, 0.13, 1.3, 12], "900 K": [0.012, 0.12, 1.2, 12]}}, "fermi_level_below_the_valence_band_top_eV": {"300 K": [-0.1, -0.04, 0.03, 0.2], "600 K": [-0.26, -0.14, -0.01, 0.19], "900 K": [-0.45, -0.27, -0.08, 0.16]}, "conductivity_mass_in_electron_masses": {"300 K": [1.7, 1.7, 1.7, 2.0], "600 K": [1.8, 1.8, 1.8, 2.0], "900 K": [1.9, 1.9, 2.0, 2.2]}, "seebeck_mass_in_electron_masses": {"300 K": [1.6, 1.6, 1.6, 1.7], "600 K": [1.7, 1.7, 1.7, 1.8], "900 K": [1.8, 1.8, 1.8, 1.9]}, "highest_power_factor_over_relaxation_time_1e10_W_per_m_K2_s": {"300 K": 5.2, "600 K": 14, "900 K": 27}, "doping_at_that_power_factor_per_cm3": {"300 K": 2e+20, "600 K": 5e+20, "900 K": 1e+21}, "seebeck_coefficient_at_that_power_factor_microvolt_per_K": {"300 K": 130, "600 K": 135, "900 K": 145}, "gap_of_these_bands_eV": 3.41}, "ground_state": {"method": "r²SCAN", "program": "our DFT code", "energy_above_hull_meV_per_atom": 25, "magnetic_order": "none"}, "repeats": [{"of": "Boltzmann transport at a constant relaxation time", "report": ["VASP repeated HSE06, without spin–orbit coupling and on a coarser k-mesh, at 41 of the fit's k-points, chiefly those near the carriers' band edges. Its levels near the edges there differ from our DFT code's by up to 7 meV, and the fit was made again with those differences added. What the finer mesh and the coupling do to the bands is still our DFT code's, and is unchecked. The interpolation, the sums and what is assumed of the scattering are the same for both codes.", "The bands then have a gap of 3.40 eV.", "At the same dopings, the Seebeck coefficients in μV/K are 554, 357, 173 and 52 at 300 K; 649, 451, 258 and 101 at 600 K; 709, 511, 316 and 145 at 900 K.", "The doped conductivities over the relaxation time, in 10¹⁸/(Ω m s), are 0.017, 0.17, 1.7 and 14 at 300 K; 0.016, 0.16, 1.6 and 14 at 600 K; 0.015, 0.14, 1.4 and 13 at 900 K."], "run_times": {"this_calculation": ["Our DFT code, HSE06 single point with band energies, 7 runs (6 atoms, 45 k-points): from 4 s to 7 s (both of those: bands at 6 k-points) on 16 vCPUs (AMD EPYC), summing to 40 s.", "BoltzTraP2, band interpolation and Boltzmann transport (6 atoms, 6 bands, 157 irreducible k-points): 6 s on 4 vCPUs (AMD EPYC).", "BoltzTraP2, band interpolation and search for valleys (6 atoms, 6 bands, 157 irreducible k-points): 2 s on 4 vCPUs (AMD EPYC)."]}}], "notes_on_the_results": {"notes": ["The bands are r²SCAN's, corrected by a fit to HSE06's own levels at 67 k-points. Near the edges the fit misses a point that is left out of it by about 3 meV, on average.", "The bands have a gap of 3.41 eV, against a gap of 2.21 eV in r²SCAN with spin–orbit coupling.", "Within 0.3 eV of their top, the valence bands have maxima at Γ (one valley).", "The highest power factor is sought among the dopings of 10¹⁷ to 10²¹ per cm³ that give the coefficient the carriers' own sign, and leave the Fermi level within 0.5 eV of the gap. At 900 K it is still rising at one of those limits."], "on_the_method": {"known_error": "In our only tests with gaps over 1 eV in r²SCAN, on three oxides and TiCoSb, whose gaps reach 2.2 eV, it fell short of all 14 measured coefficients, typically by a third."}}, "run_times": {"this_property": ["Our DFT code, r²SCAN+SOC single point with band energies (6 atoms, 128 k-points, bands at 97 k-points): 10 s on 16 vCPUs (AMD EPYC).", "Our DFT code, r²SCAN+SOC single point with band energies, 4 runs (6 atoms, 128 k-points): from 8 s (bands at 9 k-points) to 10 s (bands at 16 k-points) on 4 vCPUs (AMD EPYC), summing to 37 s.", "Our DFT code, HSE06+SOC single point with band energies, 2 runs (6 atoms, 64 k-points, light settings): 32 s (bands at 20 k-points) and 33 s (bands at 28 k-points) on 16 vCPUs (AMD EPYC).", "BoltzTraP2, band interpolation and Boltzmann transport (6 atoms, 6 bands, 157 irreducible k-points): 5 s on 4 vCPUs (AMD EPYC).", "BoltzTraP2, band interpolation and search for valleys (6 atoms, 6 bands, 157 irreducible k-points): 2 s on 4 vCPUs (AMD EPYC)."]}}